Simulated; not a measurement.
{"formula": "La2Rh3ZnSn4", "space_group": "P-4m2", "property": "plasma frequency and Fermi velocity", "method": {"name": "r²SCAN", "program": "The DFT code and BoltzTraP2 26.3.1", "known_error": "In our tests on 28 metals, its plasma frequencies missed the measured ones by 13% in the median and were mostly too high, most of all in the magnets Fe and FeSn, at 1.7 and 2.6 times the measured."}, "notes": ["BoltzTraP2 interpolated the bands from 594 irreducible k-points. The sums over the Fermi surface are at 300 K, without spin–orbit coupling. The plasma frequency is Drude's, unscreened. All electrons are taken to have one mean free path λ, which isn't calculated. Correlations that make electrons heavier are left out."], "values": {"plasma_frequency_eV": 3.95, "rms_fermi_velocity_1e5_m_per_s": 4.76, "resistivity_times_mean_free_path_1e-16_ohm_m2": 16.2, "lowest_plasma_frequency_eV": 2.51, "highest_plasma_frequency_eV": 4.5, "resistivity_times_mean_free_path_along_best_axis_1e-16_ohm_m2": 13.1, "resistivity_times_mean_free_path_along_worst_axis_1e-16_ohm_m2": 30.2}, "structure": {"cell": {"a": 4.563, "c": 10.659}, "sites": [["La", "2g", 0, 0.5, 0.2476], ["Rh", "1a", 0, 0, 0], ["Rh", "2g", 0, 0.5, 0.6253], ["Zn", "1b", 0.5, 0.5, 0], ["Sn", "1c", 0.5, 0.5, 0.5], ["Sn", "1d", 0, 0, 0.5], ["Sn", "2g", 0, 0.5, 0.8676]], "relaxed_in": "r²SCAN", "starting_structure": "a calculated one from the Alexandria database"}, "ground_state": {"method": "r²SCAN", "program": "dft", "energy_above_hull_meV_per_atom": 45, "magnetic_order": "none"}, "notes_on_the_results": {"notes": ["The plasma frequency is 4.50 eV in the ab plane and 2.51 along c, with a root mean square of 3.95. On their own k-mesh, these sums have 0.58 states per eV and atom at the Fermi level.", "The resistivity times λ is 13.1 × 10⁻¹⁶ Ω m² in the ab plane and 30.2 along c, with a harmonic mean of 16.2."]}, "run_times": {"this_property": ["r²SCAN single point with band energies (10 atoms, 196 k-points, bands at 40 k-points): 15 s on 4 vCPUs (AMD EPYC).", "r²SCAN single point with band energies, 6 runs (10 atoms, 196 k-points): from 14 s (bands at 105 k-points) to 46 s (bands at 320 k-points) on 16 vCPUs (Intel Xeon), summing to 3.0 min.", "BoltzTraP2, band interpolation and Boltzmann transport, 4 runs (10 atoms, 8 bands): from 4 s (40 irreducible k-points) to 7 s (594 irreducible k-points) on 4 vCPUs (Intel Xeon), summing to 20 s.", "Together these used 51 vCPU-minutes."]}}